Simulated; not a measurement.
{"step": "SiH2F2* → SiH2F* + F*", "face": "Mo(321)", "about": "Part of a network of reactions for the thermal atomic layer deposition of Mo on itself. The slab was cut from the crystal at rev-vdW-DF2's lattice (a = 3.149 Å), and is 8.2 Å thick, with its lowest 45% of atoms held. It has narrow (110) terraces, between close-packed steps. In rev-vdW-DF2's tests of this slab with Cl, CO and an adatom, a finer k-mesh than the energies' moved an energy of adsorption by up to 0.02 eV (0.9%), a wider cell (where the site was the same) by 0.010 eV (0.5%), and more held layers by 0.007 eV (0.4%), where the percentages are of those energies' mean size.", "method": "Plane-wave PAW DFT in our DFT code. rev-vdW-DF2 made the structures and vibrations, from starts that learned potentials proposed, and r²SCAN+rVV10, optB88-vdW and RPBE are single points on those structures. optB88-vdW is close kin to rev-vdW-DF2, so their agreement shows little, and RPBE has no dispersion, so it binds large fragments too weakly. A star marks what is adsorbed. Each fragment is alone in its cell on a clean face, where a film that grows is crowded and rough. Energies are electronic, with no zero-point energy unless they say so. The slab is Mo66, with its lowest 30 atoms held, in a cell of 1.11 nm² by 25 Å, with a dipole correction. Its k-mesh is 2×2 shifted for structures and 3×3 for energies, which are extrapolated from a Gaussian smearing of 0.2 eV. Each energy had a search for lower electronic states. rev-vdW-DF2's also tested for a magnet, and the other methods have spin only where it found one. Wavenumbers are with the slab held still, so by the reduced mass the stretch of a bond to one of its atoms is too low, by up to about half where that atom is much the lighter. Reactants and products are each at their lowest found, and apart, from runs that aren't among those timed here. For a metal complex that any cycle doses, a whole silane, H2, O2, O3 and N2O, that is only among the forms in which it lands from the gas. Free molecules and solids were relaxed in rev-vdW-DF2 too, in cells and meshes of their own, and each method has one cutoff for them and the slab. Atoms count as bonded within 1.22 times the sum of their covalent radii plus 0.1 Å, and hollows of different stacking aren't told apart.", "search": "The learned potential PET-MAD began 36 scans and 80 guesses with the bonds half made, and refined the lowest, which it also tried at 24 other places. Another learned potential climbed from 32 copies of the lowest tops. DFT tried 3 of the lowest paths, and a lower one may exist. Moves between sites and conformers are taken to be faster than the step. One calculator jumped between all these structures, which is the likely cause of any warning on its trajectory's energy.", "known_errors": ["Against 15 barriers of small molecules on Ru, Rh, Ir and NiAl, derived from measurements (three are those of functionals that match molecular beams, one of them RPBE), the mean absolute error was 0.41 eV (46% of the mean size) in rev-vdW-DF2, 0.50 (55%) in r²SCAN+rVV10, 0.35 (39%) in optB88-vdW and 0.16 (18%) in RPBE. On average rev-vdW-DF2 put the 7 from the gas 0.56 eV (77%) too low, the 5 splittings on the surface 0.29 eV (31%) too low and the 3 recombinations 0.28 eV (22%) too high. In rev-vdW-DF2, 29 differences between them of over 0.2 eV (0.87 on average) were 58% off, and 86% had the right sign. So rev-vdW-DF2 missed our pass mark (0.2 eV and 25%, with differences under 50% off and 85% right in sign). RPBE met it. Trends between faces are barely tested. No measured case had a halogen, a precursor or a large ligand, or was on Mo or a silicide.", "A random 162 steps were searched again on PET-MAD alone, about three times as hard and from another seed. In rev-vdW-DF2 its top was over 0.1 eV lower (about 14% of a typical barrier) in 24, and that much higher in 11. Only 10 of the lower ones were converged saddles that lead to the products, and those were at most 0.5 eV lower.", "As a test of the program alone, VASP made r²SCAN+rVV10 single points on the same structures for 1099 steps of smaller fragments without spin. Its barriers differed from our DFT code's by a mean 0.004 eV (0.6% of their mean size), and by at most 0.03."], "outcome": "The top is a saddle that was converged on DFT's forces, with a negative curvature along its mode. DFT relaxations from its two sides gave the structures before and after it. Those could stop at 0.05 eV/Å, so either may be a shelf and no true minimum.", "top_above_the_reactants_eV": {"rev-vdW-DF2": 0.34, "r²SCAN+rVV10": 0.36, "optB88-vdW": 0.38, "RPBE": 0.29, "range": "0.09 eV, 26% of their mean size (0.04 eV without RPBE)"}, "top_above_the_free_molecule_eV": {"rev-vdW-DF2": -1.67, "r²SCAN+rVV10": -1.98, "optB88-vdW": -1.53, "RPBE": -1.06, "range": "0.92 eV, 59% of their mean size (0.45 eV without RPBE)", "signs": "agree"}, "reaction_energy_eV": {"rev-vdW-DF2": -1.13, "r²SCAN+rVV10": -1.27, "optB88-vdW": -1.07, "RPBE": -1.13, "range": "0.20 eV, 17% of their mean size (0.20 eV without RPBE)", "signs": "agree"}, "rates": {"about": "By transition-state theory, at kT/h over the highest in free energy of the top and the two sides, with no tunnelling, diffusion or count of equivalent paths. Where two fragments meet, a constant is per site, and is to be multiplied by both coverages. The adsorbate's atoms vibrate harmonically on a rigid slab, with imaginary modes and those under 50 cm⁻¹ raised to that, which understates the entropy of what is loosely bound.", "°C": [200, 300, 400], "forward": {"rev-vdW-DF2_zero_point_change_to_the_top_eV": -0.01, "rev-vdW-DF2_prefactor_over_the_top_at_300_°C_per_s": "2.3e+12", "log10_rate_constant_per_s": {"rev-vdW-DF2": [8.8, 9.4, 9.9], "r²SCAN+rVV10": [8.7, 9.3, 9.8], "optB88-vdW": [8.4, 9.1, 9.6], "RPBE": [9.4, 9.9, 10.3], "range": [1.0, 0.8, 0.7], "range_without_RPBE": [0.4, 0.3, 0.3]}}, "backward": {"rev-vdW-DF2_zero_point_change_to_the_top_eV": -0.01, "rev-vdW-DF2_prefactor_over_the_top_at_300_°C_per_s": "5.4e+12", "log10_rate_constant_per_s": {"rev-vdW-DF2": [-2.8, -0.1, 1.8], "r²SCAN+rVV10": [-4.6, -1.5, 0.6], "optB88-vdW": [-2.6, 0.1, 2.0], "RPBE": [-2.3, 0.4, 2.2], "range": [2.3, 1.9, 1.6], "range_without_RPBE": [2.0, 1.6, 1.4]}}, "from_the_gas": {"about": "Of an ideal gas that is trapped at every collision, and then either leaves or takes this step, on 15 sites a nm².", "collisions_per_site_and_s_at_10_Pa": [9800.0, 8900.0, 8200.0], "log10_chance_per_collision": {"rev-vdW-DF2": [0.0, 0.0, 0.0], "r²SCAN+rVV10": [0.0, 0.0, 0.0], "optB88-vdW": [0.0, 0.0, 0.0], "RPBE": [0.0, 0.0, 0.0], "range": [0.0, 0.0, 0.0], "range_without_RPBE": [0.0, 0.0, 0.0]}}}, "in_rev-vdW-DF2": {"apart": {"SiH2F2*": "Si to 2 Mo; H to 1 Mo (×2)", "F*": "F to 2 Mo", "SiH2F*": "Si to 6 Mo; H to 1 Mo (×2)"}, "along_the_path": {"before": {"eV_against_the_top_on_the_structures_mesh": -0.34, "parting_F1–Si2_Å": 1.71, "bonded": "F to 1 Mo; Si to 4 Mo; H to 1 Mo (×2)"}, "top": {"eV_against_the_top_on_the_structures_mesh": 0.0, "parting_F1–Si2_Å": 2.3, "bonded": "F to 1 Mo; Si to 4 Mo; H to 1 Mo (×2)"}, "after": {"eV_against_the_top_on_the_structures_mesh": -0.98, "parting_F1–Si2_Å": 4.4, "bonded": "F to 2 Mo; Si to 3 Mo; H to 2 Mo; H to 1 Mo"}}, "at_the_top": {"bonds_to_the_slab_Å": {"F1–Mo(s)": [2.0], "Si2–Mo(s)": [2.43, 2.5, 2.9, 2.94], "H3–Mo(s)": [1.87], "H4–Mo(s)": [1.82]}, "own_bonds_Å": {"Si2–H3": 1.67, "Si2–H4": 1.76, "Si2–F5": 1.6}, "bader_charge_e": -1.02, "bader_charges_e": {"F1": -0.71, "Si2": 1.53, "H3": -0.55, "H4": -0.45, "F5": -0.85}, "work_function_eV": {"clean": 4.45, "with_it": 5.0}, "d_band_centre_of_the_bonded_atoms_when_clean_eV": -0.18, "largest_move_of_a_slab_atom_Å": 0.18, "wavenumbers_cm-1": "207i 83 120 132 187 264 298 451 457 486 843 870 1224 1458 1565", "structure_Å": "F1 0.00 0.00 2.09; Si2 0.29 -2.19 1.46; H3 1.84 -1.72 1.85; H4 -1.40 -1.94 1.04; F5 -0.05 -2.71 2.94; Mo(s) 0.14 0.43 0.14; Mo(s) -0.82 -2.02 -0.69; Mo(s) 1.17 -3.92 -0.69; Mo(s) 2.24 -1.57 0.03"}}, "notes": ["Past the top further bonds part, to give SiHF* + F* + H*, so the path doesn't end at the equation's products, and any backward rate follows only from detailed balance."], "doubts": ["Some of these results are doubtful; see the notes after them."], "notes_on_the_results": {"doubts": ["On PET-MAD the molecule broke as it landed in 82 of 112 tries, so it probably also has a faster way to split than this one."]}, "run_times": ["a search for a fragment's poses with the learned potential PET-MAD (71 atoms): 591 s on 16 vCPUs (AMD EPYC).", "a search for a step's saddles with the learned potential PET-MAD (71 atoms): 2,426 s on 16 vCPUs (AMD EPYC).", "rev-vdW-DF2 search for a saddle and its ends in our DFT code, with the learned potential PET-MAD choosing the steps, 2 runs (71 atoms): 426 to 3,400 s each on 16 vCPUs (AMD EPYC, Intel Xeon).", "rev-vdW-DF2 relaxation of a slab in our DFT code (66 atoms): 29 s on 16 vCPUs (AMD EPYC).", "rev-vdW-DF2 single point on a slab in our DFT code, with a search for lower electronic states, 3 runs (66 to 71 atoms): 16 to 367 s each on 16 vCPUs (AMD EPYC).", "r²SCAN+rVV10 single point on a slab in our DFT code, with a search for lower electronic states, 2 runs (66 to 71 atoms): 117 to 181 s each on 16 vCPUs (AMD EPYC).", "optB88-vdW single point on a slab in our DFT code, with a search for lower electronic states, 2 runs (66 to 71 atoms): 36 to 68 s each on 16 vCPUs (AMD EPYC).", "RPBE single point on a slab in our DFT code, with a search for lower electronic states, 2 runs (66 to 71 atoms): 34 to 67 s each on 16 vCPUs (AMD EPYC, Intel Xeon).", "searches for saddles and their ends with a learned potential, and not DFT (71 atoms): 24 s on one shared H100.", "rev-vdW-DF2 force constants of an adsorbate by finite differences in our DFT code (71 atoms): 414 s on 16 vCPUs (AMD EPYC)."]}